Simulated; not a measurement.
{"reaction": "Mg(acac)2(NH3) → Mg(acac)2 + NH3", "what": "Loss of NH3 from bis(acetylacetonato)(ammine)magnesium as a neutral molecule, in the gas", "ligands": {"acac": "acetylacetonato", "NH3": "ammine"}, "about": "Each species is calculated as one uncharged molecule in vacuum, in its lowest form found, whatever its form in a real solid, liquid or vapour. Molecules are chosen to fill series, and some have never been made.", "series": ["Loss of L from Mg(acac)2L as a neutral molecule, in the gas"], "method": {"program": "The DFT code, in Gaussian basis sets, with all electrons and scalar relativity (X2C).", "structures": "Shapes, conformers and spins were searched with the learned potential OrbMol-v2. The lowest few of each spin were then relaxed in PBE0-D3(BJ), which also gave the harmonic vibrations. That used x2c-TZVPPall on C and H, and the energies' basis on other atoms.", "energies": "Single points on those structures, each with a search for lower electronic states, in x2c-TZVPPall (quadruple zeta from K on) with added diffuse functions, and with no counterpoise correction. Open shells are unrestricted, and so is a singlet where that lowers it. Each species has the spin that is lowest in ωB97M-V, which is the main method. ωB97M(2) is a double hybrid.", "CCSD(T)": "On restricted Hartree–Fock orbitals, in x2c-TZVPPall, plus MP2's change on going to x2c-QZVPPall with added diffuse functions. Hf to Hg instead have cc-pwCVTZ-PP and cc-pwCVQZ-PP, with core potentials. The valence is correlated, with any shells just under it, and the rest is frozen. It isn't extrapolated to a complete basis.", "thermal_terms": "An ideal gas at 1 bar, of rigid rotors with PBE0-D3(BJ)'s unscaled harmonic vibrations. The entropy of modes under about 100 cm⁻¹ is damped by Grimme's formula. Only one conformer counts, so entropies and free energies of floppy molecules are rough. All the methods share these terms, and the spin–orbit shift.", "charges_and_bond_orders": "Intrinsic charges and spin populations come from the DFT code's own form of intrinsic atomic orbitals, and bond orders are Wiberg–Mayer indices in similar orbitals.", "spin_orbit_coupling": "Only degenerate radicals' first-order lowering is counted, from their PBE0 orbitals, or for a free atom from the DFT code's built-in PBE atom."}, "check_against_measurements": "This reaction counts as unchecked, as the check had too few cases like it. On 25 measured binding enthalpies of neutral ligands (mostly CO on transition metals, and amines and ethers on group 13), ωB97M-V is off by a mean of 13 kJ/mol (12%), and misses the marks that were set beforehand.", "check_of_the_search": "Of 139 random reactions that were searched again, with 2.5 times the effort and other random starts, 0 of 263 species and 2 of 32 saddles came out over 4 kJ/mol lower. The largest fall in a barrier was 41 kJ/mol (13%). The reaction enthalpies moved by a mean of 0.1 kJ/mol (0.04%). That leaves out 1 whose repeat hadn't ended.", "products_less_reactants": {"enthalpy_at_298_K_kJ_per_mol": {"ωB97M-V": 50.8, "PBE0-D3(BJ)": 49.7, "r²SCAN-D4": 52.8, "ωB97M(2)": 51.7, "CCSD(T)": 50.6}, "agreement": "The 5 values agree on its sign. They span 3 kJ/mol, or 6% of ωB97M-V's.", "its_parts_kJ_per_mol": {"ωB97M-V electronic energy": 57.9, "spin–orbit shift": 0.0, "PBE0-D3(BJ) zero-point energy": -7.8, "heating to 298 K": 0.7}, "PBE0-D3(BJ)_entropy_at_298_K_J_per_mol_K": 110, "ωB97M-V_Gibbs_energy_at_1_bar_kJ_per_mol": {"298 K": 18, "500 K": -6, "700 K": -30}, "D3(BJ)_dispersion's_part_of_PBE0's_value_kJ_per_mol": 9.9}, "the_broken_bond_in_PBE0-D3(BJ)": {"ligand": "NH3", "distances_Å": {"Mg–N": 2.188}, "bond_order": 0.15, "relaxed_force_constant_N_per_m": 70, "ligand's_intrinsic_charge_e": 0.06, "ligand's_Bader_charge_e": 0.04, "electronic_energy_to_part_the_unrelaxed_fragments_kJ_per_mol": 98, "their_relaxation_afterwards_kJ_per_mol": {"the rest": -41, "the ligand": 0}}, "ceilings_on_the_rate": {"method": "A rough ceiling, as no path was searched: the equilibrium constant, times the rate at which the two products would rejoin if every collision of hard spheres 5 Å across did so, and at most kT/h. A barrier to rejoining, a change of spin or the need to line up makes the real rate lower, perhaps by powers of ten. It's the forward rate alone, in the high-pressure limit, so a small molecule at a reactor's pressure can be far slower, and a surface far faster. The rates aren't checked against measurements, and an error of 10 kJ/mol changes one 8-fold at 300 °C. The methods share their entropies, whose error can be tenfold too, and isn't in the spread.", "200 °C": {"log10_of_the_rate_per_s": {"ωB97M-V": 10.3, "PBE0-D3(BJ)": 10.4, "r²SCAN-D4": 10.1, "ωB97M(2)": 10.2, "CCSD(T)": 10.3}, "spread_across_methods_in_powers_of_ten": 0.3, "in_ωB97M-V": {"set_by": "the products' parting", "ΔH_kJ_per_mol": 49, "log10_of_the_prefactor_of_exp(−ΔH/RT)_per_s": 15.7}}, "300 °C": {"log10_of_the_rate_per_s": {"ωB97M-V": 11.3, "PBE0-D3(BJ)": 11.4, "r²SCAN-D4": 11.1, "ωB97M(2)": 11.2, "CCSD(T)": 11.3}, "spread_across_methods_in_powers_of_ten": 0.3, "in_ωB97M-V": {"set_by": "the products' parting", "ΔH_kJ_per_mol": 47, "log10_of_the_prefactor_of_exp(−ΔH/RT)_per_s": 15.6}}, "400 °C": {"log10_of_the_rate_per_s": {"ωB97M-V": 12.0, "PBE0-D3(BJ)": 12.1, "r²SCAN-D4": 11.8, "ωB97M(2)": 11.9, "CCSD(T)": 12.0}, "spread_across_methods_in_powers_of_ten": 0.2, "in_ωB97M-V": {"set_by": "the products' parting", "ΔH_kJ_per_mol": 46, "log10_of_the_prefactor_of_exp(−ΔH/RT)_per_s": 15.5}}}, "species": [{"species": "Mg(acac)2(NH3)", "name": "bis(acetylacetonato)(ammine)magnesium", "formula": "C10H17MgNO4", "spin": "singlet", "starts_relaxed": {"by the learned potential": 48, "by DFT, until clearly higher": 3}, "in_PBE0-D3(BJ)": {"bonds_to_the_centre": [{"ligand": "acac", "count": 2, "binds": "by 2 of its 2 possible donor atoms", "distances_Å": {"Mg–O": [1.976, 2.018]}, "sum_of_those_bonds'_orders": 0.28, "ligand's_intrinsic_charge_e": -0.84}, {"ligand": "NH3", "count": 1, "distances_Å": {"Mg–N": 2.188}, "bond_order": 0.15, "relaxed_force_constant_N_per_m": 70, "ligand's_intrinsic_charge_e": 0.06}], "angles_degrees": {"N–Mg–O": [85, 86, 114, 124], "O–Mg–O": [88, 89, 95, 97, 122, 171]}, "centre's_charge_e": {"intrinsic": 1.64, "Bader": 1.77}, "dipole_moment_D": 2.7, "highest_filled_level_eV": -6.16, "orbital_gap_eV": 5.43, "zero_point_energy_kJ_per_mol": 692.7, "entropy_at_298_K_J_per_mol_K": 630, "strongest_harmonic_infrared_bands_[cm⁻¹,km/mol]": [[1153, 256], [1456, 290], [1543, 563], [1571, 847], [1663, 1024]], "atoms_Å": "Mg 0.000 0.000 0.000; C -1.791 3.919 -0.226; C -0.878 2.774 -0.562; O -1.119 1.679 0.015; C 0.159 2.982 -1.482; C 1.054 1.985 -1.891; C 2.103 2.324 -2.911; O 1.056 0.796 -1.468; H -1.539 4.832 -0.763; H -2.821 3.637 -0.457; H -1.743 4.105 0.848; H 0.264 3.966 -1.914; H 2.046 3.357 -3.249; H 3.088 2.135 -2.482; H 1.995 1.655 -3.767; C 1.770 -0.271 3.881; C 1.385 -0.687 2.490; O 0.594 0.086 1.881; C 1.911 -1.875 1.969; C 1.611 -2.377 0.693; C 2.236 -3.673 0.259; O 0.843 -1.822 -0.136; H 2.439 -0.980 4.365; H 2.251 0.709 3.837; H 0.866 -0.155 4.482; H 2.584 -2.447 2.592; H 1.449 -4.376 -0.020; H 2.864 -4.118 1.029; H 2.835 -3.492 -0.636; N -1.912 -1.022 -0.294; H -2.070 -1.718 0.424; H -1.969 -1.501 -1.184; H -2.659 -0.340 -0.249"}}, {"species": "Mg(acac)2", "name": "bis(acetylacetonato)magnesium", "formula": "C10H14MgO4", "spin": "singlet", "starts_relaxed": {"by the learned potential": 32, "by DFT, until clearly higher": 1}, "in_PBE0-D3(BJ)": {"bonds_to_the_centre": [{"ligand": "acac", "count": 2, "binds": "by 2 of its 2 possible donor atoms", "distances_Å": {"Mg–O": [1.942, 1.942]}, "sum_of_those_bonds'_orders": 0.32, "ligand's_intrinsic_charge_e": -0.83}], "angles_degrees": {"O–Mg–O": [93, 118]}, "centre's_charge_e": {"intrinsic": 1.66, "Bader": 1.77}, "dipole_moment_D": 0.0, "highest_filled_level_eV": -6.64, "orbital_gap_eV": 5.39, "zero_point_energy_kJ_per_mol": 594.4, "entropy_at_298_K_J_per_mol_K": 547, "strongest_harmonic_infrared_bands_[cm⁻¹,km/mol]": [[547, 156], [1452, 447], [1520, 630], [1573, 917], [1651, 1184]], "atoms_Å": "Mg 0.000 0.000 0.000; C -1.917 2.433 2.884; C -1.479 1.197 2.156; O -0.734 1.383 1.150; C -1.909 -0.053 2.619; C -1.576 -1.283 2.035; C -2.111 -2.546 2.641; O -0.843 -1.427 1.013; H -2.450 3.083 2.188; H -1.032 2.980 3.217; H -2.553 2.216 3.739; H -2.544 -0.071 3.492; H -1.272 -3.189 2.917; H -2.732 -2.364 3.515; H -2.689 -3.083 1.887; C 4.027 -0.095 -1.298; C 2.530 -0.033 -1.365; O 1.925 -0.063 -0.254; C 1.909 0.052 -2.618; C 0.524 0.116 -2.825; C 0.000 0.206 -4.227; O -0.348 0.107 -1.908; H 4.389 0.743 -0.698; H 4.321 -1.009 -0.778; H 4.495 -0.068 -2.280; H 2.545 0.069 -3.491; H -0.595 1.116 -4.325; H 0.792 0.207 -4.973; H -0.672 -0.635 -4.408"}}, {"species": "NH3", "name": "ammonia", "formula": "H3N", "smiles": "N", "spin": "singlet"}], "run_times": ["search over shapes, conformers and spins, with the learned potential OrbMol-v2, 3 runs (4 to 33 atoms): 11 to 581 s each on 4 vCPUs (AMD EPYC).", "PBE0-D3(BJ) relaxations and vibrations, in the DFT code, 2 runs (29 to 33 atoms): 224 to 536 s each on 16 vCPUs (AMD EPYC).", "single points in four functionals, with PBE0's charges and bond orders, in the DFT code, 2 runs (29 to 33 atoms): 150 to 231 s each on 16 vCPUs (AMD EPYC).", "PBE0-D3(BJ) relaxations and vibrations, in the DFT code (4 atoms): 7 s on 4 vCPUs (AMD EPYC).", "single points in four functionals, with PBE0's charges and bond orders, in the DFT code (4 atoms): 15 s on 4 vCPUs (AMD EPYC).", "CCSD(T) in a triple-zeta basis, and MP2 in a quadruple-zeta one, in the DFT code, 2 runs (29 to 33 atoms): 49 to 70 s each on one H200.", "CCSD(T) in a triple-zeta basis, and MP2 in a quadruple-zeta one, in the DFT code (4 atoms): 3 s on 4 vCPUs (AMD EPYC).", "PBE0-D3(BJ) single points of the two unrelaxed fragments, in the DFT code (29 atoms): 39 s on 8 vCPUs (AMD EPYC)."]}